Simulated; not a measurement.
{"formula": "AgTi2Te4", "space_group": "P-1", "property": "magnetic moments under pressure", "method": {"name": "r²SCAN+rVV10, from cells of slightly less and more volume with the shape and atoms relaxed, at 0 K", "program": "dft", "known_error": "In our tests of r²SCAN on three strongly magnetic metals, the net moment's fall with pressure was within 12% of the measured one in two of them, but three times too small in YFe₂, and in 29 crystals whose d ln m/d ln V was 1 or more, another meta-GGA found no magnetic order in half, and typically differed by a factor of two in the rest."}, "notes": ["The values leave out spin–orbit coupling.", "The remaining notes are on the crystal's structure and ground state.", "r²SCAN+rVV10 can give a metal moments that are too large, or that the real one lacks, and can choose the wrong order."], "caution": "The crystal's structure or ground state is in some doubt; see the notes after the results.", "values": {"log_moment_slope_with_log_volume": 0.33, "hydrostatic_bulk_modulus_GPa": 45.6}, "structure": {"cell": {"a": 3.911, "b": 6.883, "c": 7.724, "alpha": 115.5, "beta": 103.18, "gamma": 90.61}, "sites": [["Ag", "1a", 0, 0, 0], ["Ti", "2i", 0.2127, 0.2809, 0.4934], ["Te", "2i", 0.1461, 0.4679, 0.24], ["Te", "2i", 0.3662, 0.0318, 0.7202]], "relaxed_in": "r²SCAN+rVV10", "starting_structure": "a calculated one from the Alexandria database"}, "ground_state": {"method": "r²SCAN+rVV10", "program": "dft", "energy_above_hull_meV_per_atom": 47, "magnetic_order": "antiferromagnetic", "kind_of_order_is_decided_in_this_method": false}, "notes_on_the_results": {"notes": ["With 2% less and more volume (steps of 0.02 in ln V), and the shape and atoms relaxed, in the same magnetic order, the pressure changes by +0.96 and −0.86 GPa, which is a bulk modulus of 45.6 GPa. Each 1% of volume changes a by 0.27%, b by 0.23% and c by 0.42%, and the angles too.", "The integral of the spin density's size, which is 0.21 μB per atom, changes by −0.70% when squeezed and by +0.61% when stretched, so d ln m/d ln V is 0.33.", "The remaining notes are on the crystal's structure and ground state.", "The crystal's relaxation began in space group C2/m with 7 atoms in the primitive cell, and didn't keep that symmetry.", "The magnetic order is undecided, since the lowest states are too close to rank with confidence.", "The pattern of the opposed spins is in doubt, since the order that was lowest in rougher runs seems to lack a change of structure by which the ground state gained.", "Against the structure on which the magnetic orders were first compared, the lowest one's relaxation strains the crystal by up to 1.8% and shifts atoms by up to 0.13 Å."]}, "run_times": {"this_property": ["r²SCAN+rVV10 relaxation in a fixed cell, 11 runs (14 atoms, 7×7×7 k-mesh, spin-polarised): from 2.5 min (1 step) to 12 min (7 steps) on 16 vCPUs (Intel Xeon), summing to 67 min."]}}